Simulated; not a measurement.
{"formula": "Ca4TeSe3", "space_group": "P2/c", "property": "infrared spectrum", "method": {"name": "r²SCAN+rVV10, from the harmonic vibrations at Γ and the Born charges, with the response to a field in r²SCAN", "program": "dft", "known_error": "In our tests of r²SCAN on 200 measured infrared and Raman lines of 41 crystals, half of the frequencies were within 1.6% and nine in ten within 7%, soft ones worst, but no intensity was compared with a measurement."}, "notes": ["By symmetry, the optical modes are 10Ag + 14Bg, seen in Raman spectra alone; and 9Au + 12Bu, seen in infrared spectra alone.", "Only a few kinds of bond are examined in naming a mode's motion, so it may also stretch others.", "The lines are at their harmonic, transverse frequencies. Stability away from Γ wasn't calculated. Intensities are areas, averaged over directions and for a mole of the formula as it's written. A relative one has the largest as 100, and is null where symmetry forbids the line. Brackets give the direction of the field that is absorbed. Only the main shares of the kinetic energy are given.", "The values leave out spin–orbit coupling.", "The remaining notes are on the crystal's structure and ground state.", "The gap in r²SCAN+rVV10 is typically 20 to 30% too narrow, by our tests.", "With spin–orbit coupling a gap in r²SCAN+rVV10 is usually too narrow, so it needn't be nearer the real one than the gap without."], "caution": "Some of these results are doubtful; see the notes after them.", "structure": {"cell": {"a": 7.377, "b": 8.523, "c": 7.371, "beta": 109.51}, "sites": [["Ca", "4g", 0.2521, 0.1178, 0.0077], ["Ca", "4g", 0.2634, 0.3673, 0.4978], ["Te", "2e", 0, 0.6257, 0.25], ["Se", "2e", 0, 0.1231, 0.25], ["Se", "2f", 0.5, 0.3728, 0.25], ["Se", "2f", 0.5, 0.8769, 0.25]], "relaxed_in": "r²SCAN+rVV10", "starting_structure": "a calculated one from the Alexandria database"}, "values": {"infrared_active_lines": 21, "strongest_line_cm-1": 162, "its_intensity_km_per_mol": 469, "total_intensity_km_per_mol": 2343, "highest_polar_longitudinal_frequency_cm-1": 261, "lines": [{"frequency_cm-1": 74, "symmetry": "Bg", "relative_intensity": null, "raman_active": true, "kinetic_energy": "Te 49%, Se 27%, Ca 24%"}, {"frequency_cm-1": 75, "symmetry": "Ag", "relative_intensity": null, "raman_active": true, "kinetic_energy": "Te 48%, Se 28%, Ca 24%"}, {"frequency_cm-1": 82, "symmetry": "Bg", "relative_intensity": null, "raman_active": true, "kinetic_energy": "Te 54%, Se 25%, Ca 22%"}, {"frequency_cm-1": 85, "symmetry": "Bu (⊥ b)", "relative_intensity": 0, "raman_active": false, "kinetic_energy": "Se 40%, Te 34%, Ca 25%"}, {"frequency_cm-1": 98, "symmetry": "Bu (⊥ b)", "relative_intensity": 0, "raman_active": false, "kinetic_energy": "Te 45%, Se 31%, Ca 23%"}, {"frequency_cm-1": 98, "symmetry": "Au (∥ b)", "relative_intensity": 0, "raman_active": false, "kinetic_energy": "Te 43%, Se 34%, Ca 22%"}, {"frequency_cm-1": 102, "symmetry": "Bg", "relative_intensity": null, "raman_active": true, "kinetic_energy": "Se 54%, Ca 24%, Te 22%"}, {"frequency_cm-1": 102, "symmetry": "Ag", "relative_intensity": null, "raman_active": true, "kinetic_energy": "Se 57%, Ca 23%, Te 20%"}, {"frequency_cm-1": 111, "symmetry": "Bg", "relative_intensity": null, "raman_active": true, "kinetic_energy": "Se 85%"}, {"frequency_cm-1": 112, "symmetry": "Bu (⊥ b)", "relative_intensity": 0, "raman_active": false, "kinetic_energy": "Se 93%"}, {"frequency_cm-1": 114, "symmetry": "Bg", "relative_intensity": null, "raman_active": true, "kinetic_energy": "Se 65%, Te 19%, Ca 16%"}, {"frequency_cm-1": 116, "symmetry": "Au (∥ b)", "relative_intensity": 0, "raman_active": false, "kinetic_energy": "Se 91%"}, {"frequency_cm-1": 116, "symmetry": "Ag", "relative_intensity": null, "raman_active": true, "kinetic_energy": "Se 91%"}, {"frequency_cm-1": 117, "symmetry": "Bu (⊥ b)", "relative_intensity": 0, "raman_active": false, "kinetic_energy": "Se 80%"}, {"frequency_cm-1": 118, "symmetry": "Bg", "relative_intensity": null, "raman_active": true, "kinetic_energy": "Se 84%"}, {"frequency_cm-1": 127, "symmetry": "Bu (⊥ b)", "relative_intensity": 6, "raman_active": false, "kinetic_energy": "Se 69%, Te 25%"}, {"frequency_cm-1": 133, "symmetry": "Bu (⊥ b)", "relative_intensity": 6, "raman_active": false, "kinetic_energy": "Ca 91%", "motion": "stretches Ca–Se"}, {"frequency_cm-1": 134, "symmetry": "Bg", "relative_intensity": null, "raman_active": true, "kinetic_energy": "Se 67%, Ca 27%"}, {"frequency_cm-1": 135, "symmetry": "Bg", "relative_intensity": null, "raman_active": true, "kinetic_energy": "Ca 73%, Se 25%", "motion": "stretches Ca–Se"}, {"frequency_cm-1": 140, "symmetry": "Ag", "relative_intensity": null, "raman_active": true, "kinetic_energy": "Se 69%, Te 16%"}, {"frequency_cm-1": 140, "symmetry": "Au (∥ b)", "relative_intensity": 0, "raman_active": false, "kinetic_energy": "Se 73%, Te 18%"}, {"frequency_cm-1": 147, "symmetry": "Au (∥ b)", "relative_intensity": 3, "raman_active": false, "kinetic_energy": "Ca 96%", "motion": "stretches Ca–Se"}, {"frequency_cm-1": 148, "symmetry": "Ag", "relative_intensity": null, "raman_active": true, "kinetic_energy": "Ca 93%", "motion": "stretches Ca–Se"}, {"frequency_cm-1": 151, "symmetry": "Bu (⊥ b)", "relative_intensity": 1, "raman_active": false, "kinetic_energy": "Se 77%, Te 19%"}, {"frequency_cm-1": 151, "symmetry": "Bg", "relative_intensity": null, "raman_active": true, "kinetic_energy": "Se 78%, Te 16%"}, {"frequency_cm-1": 162, "symmetry": "Au (∥ b)", "relative_intensity": 100, "raman_active": false, "kinetic_energy": "Ca 66%, Se 34%", "motion": "stretches Ca–Se"}, {"frequency_cm-1": 164, "symmetry": "Bu (⊥ b)", "relative_intensity": 95, "raman_active": false, "kinetic_energy": "Ca 70%, Se 30%", "motion": "stretches Ca–Se"}, {"frequency_cm-1": 166, "symmetry": "Bu (⊥ b)", "relative_intensity": 86, "raman_active": false, "kinetic_energy": "Ca 63%, Se 36%", "motion": "stretches Ca–Se"}, {"frequency_cm-1": 168, "symmetry": "Ag", "relative_intensity": null, "raman_active": true, "kinetic_energy": "Ca 71%, Se 29%", "motion": "stretches Ca–Se"}, {"frequency_cm-1": 169, "symmetry": "Bg", "relative_intensity": null, "raman_active": true, "kinetic_energy": "Ca 72%, Se 28%", "motion": "stretches Ca–Se"}, {"frequency_cm-1": 170, "symmetry": "Bg", "relative_intensity": null, "raman_active": true, "kinetic_energy": "Ca 97%"}, {"frequency_cm-1": 171, "symmetry": "Bu (⊥ b)", "relative_intensity": 10, "raman_active": false, "kinetic_energy": "Ca 95%"}, {"frequency_cm-1": 176, "symmetry": "Bg", "relative_intensity": null, "raman_active": true, "kinetic_energy": "Ca 73%, Se 27%", "motion": "stretches Ca–Se"}, {"frequency_cm-1": 184, "symmetry": "Ag", "relative_intensity": null, "raman_active": true, "kinetic_energy": "Ca 100%"}, {"frequency_cm-1": 184, "symmetry": "Au (∥ b)", "relative_intensity": 0, "raman_active": false, "kinetic_energy": "Ca 99%"}, {"frequency_cm-1": 202, "symmetry": "Bu (⊥ b)", "relative_intensity": 67, "raman_active": false, "kinetic_energy": "Ca 72%, Se 22%", "motion": "stretches Ca–Se and Ca–Te"}, {"frequency_cm-1": 203, "symmetry": "Au (∥ b)", "relative_intensity": 56, "raman_active": false, "kinetic_energy": "Ca 77%", "motion": "stretches Ca–Se and Ca–Te"}, {"frequency_cm-1": 204, "symmetry": "Ag", "relative_intensity": null, "raman_active": true, "kinetic_energy": "Ca 75%, Se 15%", "motion": "stretches Ca–Se and Ca–Te"}, {"frequency_cm-1": 205, "symmetry": "Bu (⊥ b)", "relative_intensity": 60, "raman_active": false, "kinetic_energy": "Ca 76%, Se 16%", "motion": "stretches Ca–Se and Ca–Te"}, {"frequency_cm-1": 205, "symmetry": "Bg", "relative_intensity": null, "raman_active": true, "kinetic_energy": "Ca 76%", "motion": "stretches Ca–Se and Ca–Te"}, {"frequency_cm-1": 207, "symmetry": "Bg", "relative_intensity": null, "raman_active": true, "kinetic_energy": "Ca 75%, Se 17%", "motion": "stretches Ca–Se and Ca–Te"}, {"frequency_cm-1": 222, "symmetry": "Ag", "relative_intensity": null, "raman_active": true, "kinetic_energy": "Ca 96%", "motion": "stretches Ca–Se"}, {"frequency_cm-1": 223, "symmetry": "Au (∥ b)", "relative_intensity": 6, "raman_active": false, "kinetic_energy": "Ca 94%", "motion": "stretches Ca–Se"}, {"frequency_cm-1": 253, "symmetry": "Au (∥ b)", "relative_intensity": 0, "raman_active": false, "kinetic_energy": "Ca 100%"}, {"frequency_cm-1": 253, "symmetry": "Ag", "relative_intensity": null, "raman_active": true, "kinetic_energy": "Ca 100%"}]}, "ground_state": {"method": "r²SCAN+rVV10", "program": "dft", "energy_above_hull_meV_per_atom": 20, "magnetic_order": "none"}, "notes_on_the_results": {"notes": ["The second strongest line, at 164 cm⁻¹, is 95% as strong as the strongest, so a small error could make them change places.", "The Born charges, as means over directions and each element's atoms, are 2.34 for Ca, −2.16 for Te and −2.40 for Se."]}, "run_times": {"this_property": ["r²SCAN+rVV10 finite-difference Γ-point phonons with their ground state (16 atoms, 40 k-points): 3.0 min on 16 vCPUs (AMD EPYC).", "r²SCAN DFPT permittivity and Born charges with their ground state (16 atoms, 40 k-points, further k-points of its own for the field's response): 54 s on 16 vCPUs (AMD EPYC).", "Together these used 62 vCPU-minutes."]}}